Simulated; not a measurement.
{"formula": "Fr3FeH6", "space_group": "Fm-3m", "property": "magnetic ordering temperature, exchange couplings and magnons", "method": {"name": "r²SCAN linear response, with a classical Monte Carlo", "program": "The DFT code and UppASD 6.0.2"}, "notes": ["These values belong to the calculated collinear order, which may well not be the real one, and another order would have others.", "The spins are turned slightly, with all the electrons free to relax, and the energy is mapped on E = −Σ J e·e over pairs of unit vectors, so a positive J favours parallel spins.", "The model leaves out anisotropy, which can hold a collinear order against a small gain.", "The Curie–Weiss temperature is much rougher than an ordering temperature, and can have the wrong sign where couplings compete.", "A coupling's neighbours are the number of such pairs that an atom of its first site has, on average.", "With the same couplings, quantum spins S would have mean-field and Curie–Weiss temperatures (S + 1)/S times as large as these classical ones.", "The values leave out spin–orbit coupling.", "The remaining notes are on the crystal's structure and ground state.", "Nearly all the compounds of Fr from which the hull is built are copies of like elements' compounds, so a missing competing phase is likelier than usual.", "r²SCAN can choose the wrong magnetic order, or give one to a crystal that really has none."], "caution": "Some of these results are doubtful; see the notes after them.", "values": {"curie_temperature_K": null, "mean_field_temperature_K": null, "curie_weiss_temperature_K": -0.87, "model_keeps_the_order": false, "magnon_bandwidth_meV": null, "mean_spins_with_what_they_induce_μB": {"Fe": 1.0}, "chief_couplings": [{"pair": "Fe–Fe", "distance_Å": 6.51, "neighbours": 4, "J_meV": -0.02}, {"pair": "Fe–Fe", "distance_Å": 6.51, "neighbours": 8, "J_meV": 0.01}, {"pair": "Fe–Fe", "distance_Å": 9.2, "neighbours": 2, "J_meV": -0.06}, {"pair": "Fe–Fe", "distance_Å": 9.2, "neighbours": 4, "J_meV": -0.03}]}, "structure": {"cell": {"a": 9.202}, "sites": [["Fr", "4a", 0, 0, 0], ["Fr", "8c", 0.25, 0.25, 0.25], ["Fe", "4b", 0.5, 0.5, 0.5], ["H", "24e", 0.324, 0, 0]], "relaxed_in": "r²SCAN", "starting_structure": "a guess, made by putting other elements into another crystal's structure, with its cell estimated from like compounds, by learned potentials and a fit to DFT's volumes"}, "ground_state": {"method": "r²SCAN", "program": "dft", "energy_above_hull_meV_per_atom": 0, "magnetic_order": "ferromagnetic", "kind_of_order_is_decided_in_this_method": false}, "notes_on_the_results": {"notes": ["In this calculation it is an insulator.", "All of one atom's couplings add up to: Fe −0.23 meV. The model fades them out between 7 and 14 Å, and each sum is of the faded ones, though the chief couplings are given whole. Pairs that the crystal's symmetry relates have different couplings in this order, which no Heisenberg model on a rigid lattice would give. One cause may be that the order strains the cell, so that the pairs' lengths differ from those listed by up to 0.03 Å. The couplings are therefore averaged, and then add up to: Fe −0.23 meV.", "Cooled in UppASD, the model ends in a spiral or canted state, 0.21 meV per spin below this order. In that state the Fe–Fe pairs at 6.51 Å that are parallel in this order have a mean cosine of 0.00, and the Fe–Fe pairs at 9.20 Å that are parallel in this order have a mean cosine of −1.00. That is for the averaged couplings. With those that were calculated, a small turn lowers this order's energy markedly, so a canted state or another order may lie lower.", "In a classical Monte Carlo (UppASD) the cooled state orders at 0.56 K, against 0.77 K in mean field. Since that state isn't the collinear order that was calculated, neither of its temperatures is given as a value. Couplings from small turns may not hold so far from the calculated order, so they suggest only that turning some spins would lower it. The order's stiffness depends on distant couplings, which fade out of the model between 7 and 14 Å, so the Monte Carlo's figure is rough.", "The response is on a k-mesh of 72 points, with a smearing of 0.05 eV.", "For Cr, Mn, Fe and Ni, r²SCAN's couplings are usually too strong (judging by Alaei et al., arXiv:2504.15764). Classical spins order too low, which partly hides that in the temperature.", "The remaining notes are on the crystal's structure and ground state.", "The magnetic order is undecided, since no other order was obtained on this structure.", "A distortion to a lower symmetry strains the crystal by up to 0.3%, which is averaged out in the structure that is given.", "Without a U, the gap in r²SCAN of a compound with moments on an open d shell can be several times too narrow."]}, "run_times": {"this_property": ["r²SCAN single point (20 atoms, 36 k-points, spin-polarised, light settings): 50 s on 4 vCPUs (Intel Xeon).", "r²SCAN single point with exchange couplings (20 atoms, 72 k-points, spin-polarised): 3.9 min on 16 vCPUs (Intel Xeon).", "UppASD, classical Heisenberg Monte Carlo temperature scan with the model's ground state (2 spins and 54 couplings per cell, supercells of some thousands of spins): 92 s on 2 vCPUs (AMD EPYC).", "Together these used 68 vCPU-minutes."]}}